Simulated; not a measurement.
{"formula": "KCaAsO4·8H2O", "space_group": "Amm2", "property": "band gap", "method": {"name": "HSE06, without phonons or spin–orbit coupling, but for the values that name the coupling", "program": "dft"}, "notes": ["Coordinates of k are in the reciprocal axes of the conventional cell."], "structure": {"cell": {"a": 7.055, "b": 7.052, "c": 11.568}, "sites": [["K", "2a", 0, 0, -0.0012], ["Ca", "2a", 0, 0, 0.3077], ["H", "8f", 0.1111, 0.1477, 0.6587], ["H", "8f", 0.2709, 0.1506, 0.482], ["H", "8f", 0.3243, 0.2456, 0.8653], ["H", "8f", 0.3564, 0.1103, 0.2013], ["As", "2b", 0.5, 0, 0.6837], ["O", "4c", 0.2786, 0, 0.1811], ["O", "4c", 0.3005, 0, 0.6021], ["O", "4d", 0, 0.2225, 0.6812], ["O", "4e", 0.5, 0.2009, 0.7642], ["O", "8f", 0.2169, 0.2131, 0.4136]], "relaxed_in": "r²SCAN+rVV10", "starting_structure": "a calculated one from the Materials Project"}, "values": {"band_gap_eV": 6.38, "gap_type": "indirect", "valence_top_at": "zone-boundary point k = (0, 0, 1)", "conduction_bottom_at": "Γ", "least_direct_gap_eV": 6.55, "least_direct_gap_at": "Γ", "band_gap_with_spin_orbit_eV": 6.38}, "ground_state": {"method": "r²SCAN+rVV10", "program": "dft", "energy_above_hull_meV_per_atom": 0, "band_gap_eV": 5.05, "magnetic_order": "none"}, "notes_on_the_results": {"notes": ["Spin–orbit coupling doesn't change the gap in r²SCAN on this structure, and so is taken not to change HSE06's."], "on_the_method": {"known_error": "In our tests on 19 crystals other than halides to which it gave over 6 eV, HSE06 missed the measured gap, mostly an edge of absorption, by 0.65 eV on average, and was usually too narrow."}}, "run_times": {"this_property": ["HSE06 single point with band energies (31 atoms, 3×3×3 k-mesh, bands at 6 k-points): 50 s on 16 vCPUs (Intel Xeon).", "r²SCAN single point (31 atoms, 36 k-points): 18 s on 4 vCPUs (Intel Xeon).", "r²SCAN single point (31 atoms, 128 k-points): 14 s on 16 vCPUs (Intel Xeon).", "r²SCAN single point with band energies (31 atoms, 36 k-points, bands at 55 k-points): 18 s on 16 vCPUs (Intel Xeon).", "r²SCAN single point with band energies (31 atoms, 36 k-points, bands at 8 k-points): 28 s on 4 vCPUs (Intel Xeon).", "r²SCAN+SOC single point with band energies (31 atoms, 36 k-points, with a search for the band edges over many further k-points): 35 s on 16 vCPUs (AMD EPYC).", "Together these used 34 vCPU-minutes.", "Of these, the runs added for a study of the band edges with spin–orbit coupling (methods run: r²SCAN, r²SCAN+SOC) used 21 vCPU-minutes.", "A calculation may also rest on runs that weren't added for it."]}}